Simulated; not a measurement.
{"formula": "K2LaIO6", "space_group": "Fm-3m", "property": "effective masses", "method": {"name": "r²SCAN without spin–orbit coupling or phonons, as the bare bands' conductivity masses, averaged over each edge's carriers at 300 K", "program": "The DFT code and BoltzTraP2 26.3.1", "known_error": "In our tests against HSE06 with spin–orbit coupling, r²SCAN's mean masses were 8% off for the electrons of 12 semiconductors and 13% off for the holes of nine, which were mostly too light."}, "notes": ["The distance to the next band is the least at one k-point, among the states within 0.1 eV of the edge.", "The remaining notes are on the crystal's structure and ground state.", "The gap in r²SCAN is typically 20 to 30% too narrow, by our tests."], "values": {"electron_mass_mₑ": 0.57, "electron_density_of_states_mass_mₑ": 1.2, "effective_density_of_conduction_states_at_300_K_per_cm3": 3.2e+19, "conduction_bottom_at": "X", "distance_to_the_next_conduction_band_eV": 2.24, "hole_mass_mₑ": 2.7, "hole_density_of_states_mass_mₑ": 10, "effective_density_of_valence_states_at_300_K_per_cm3": 8.5e+20, "valence_top_at": "Γ", "distance_to_the_next_valence_band_eV": 0.0}, "structure": {"cell": {"a": 8.495}, "sites": [["K", "8c", 0.25, 0.25, 0.25], ["La", "4a", 0, 0, 0], ["I", "4b", 0.5, 0.5, 0.5], ["O", "24e", 0.2783, 0, 0]], "relaxed_in": "r²SCAN", "starting_structure": "a calculated one from the Alexandria database"}, "ground_state": {"method": "r²SCAN", "program": "dft", "energy_above_hull_meV_per_atom": 0, "magnetic_order": "none"}, "notes_on_the_results": {"notes": ["Three bands meet at the valence top, to within 5 meV."]}, "run_times": {"this_property": ["r²SCAN single point with band energies, 3 runs (10 atoms, 4×4×4 k-mesh): from 8 s (bands at 3 k-points) to 17 s (bands at 120 k-points) on 4 vCPUs (Intel Xeon), summing to 35 s.", "r²SCAN single point with band energies, 3 runs (10 atoms, 4×4×4 k-mesh): from 6 s (bands at 320 k-points) to 7 s (bands at 213 k-points) on 16 vCPUs (AMD EPYC), summing to 19 s.", "BoltzTraP2, band interpolation and Boltzmann transport (10 atoms, 4 bands, 320 irreducible k-points): 15 s on 4 vCPUs (AMD EPYC).", "Together these used 8.4 vCPU-minutes."]}}